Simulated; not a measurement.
{"formula": "CaSc2HfS6", "space_group": "R3", "property": "spin–orbit splittings at the band edges", "method": {"name": "r²SCAN with spin–orbit coupling", "program": "dft", "known_error": "In our tests on 11 semiconductors with no atom heavier than tellurium, r²SCAN's split-off energies were typically 5% under the measured ones (in Carrier and Wei, arXiv:cond-mat/0403409), while its gaps are usually too narrow, and its spin splittings have had only one test against measurement (Sakano et al., arXiv:1205.3005)."}, "notes": ["The bands, and so the gap, were made self-consistent with spin–orbit coupling, with no atom moved.", "Coordinates of k are in the reciprocal axes of the conventional cell.", "The remaining notes are on the crystal's structure and ground state.", "The gap in r²SCAN is typically 20 to 30% too narrow, by our tests."], "values": {"r²SCAN_gap_without_the_coupling_eV": 2.21, "r²SCAN_gap_with_the_coupling_eV": 2.18, "valence_top_at": "Γ", "conduction_bottom_at": "near k = (0.17, 0.17, 0)", "valence_split_off_energy_eV": 0.12, "valence_spin_splitting_meV": 0, "valence_spin_splitting_coefficient_α_eV_Å": 0.05, "conduction_spin_splitting_meV": 24}, "structure": {"cell": {"a": 6.575, "c": 17.836}, "sites": [["Ca", "3a", 0, 0, 0], ["Sc", "3a", 0, 0, 0.1994], ["Sc", "3a", 0, 0, 0.7048], ["Hf", "3a", 0, 0, 0.5121], ["S", "9b", 0.0023, 0.3217, 0.1106], ["S", "9b", 0.0606, 0.7066, 0.2738]], "relaxed_in": "r²SCAN", "starting_structure": "a calculated one from the Alexandria database"}, "ground_state": {"method": "r²SCAN", "program": "dft", "energy_above_hull_meV_per_atom": 53, "magnetic_order": "none"}, "notes_on_the_results": {"notes": ["Without the coupling, the valence edge at Γ has three levels within 92 meV. With it, the second pair of levels there lies 73 meV lower than the first, and the third 175 meV lower. That fits one threefold level which the crystal field has split, with a split-off energy of 122 meV, though the levels' orbitals weren't examined.", "Without the coupling, the conduction edge isn't a threefold level that lies clear of the other bands, so it gets no split-off energy.", "Spins at the valence edge: the band's two branches lie within 1 meV of each other. Near Γ they part by 2αk, with a linear coefficient α of 0.05 eV Å across [0 0 1] and next to nothing along it. The spins circle round the point at right angles to k, in Rashba's pattern. Their component along any one axis makes up at most 49% of their squared length, with each direction of k weighted by its splitting squared. Rashba's pattern makes up 97% of the spins' squared length, with the same weights.", "Spins at the conduction edge: the band's two branches lie 24 meV apart. The edge is a valley away from the k-points at which time reversal makes them meet, so it has no linear coefficient. Of such points the band comes nearest to the edge at Γ, 5.3 meV higher, near which its branches part by 2αk, with α of 0.06 eV Å across [0 0 1] and next to nothing along it."]}, "run_times": {"this_property": ["r²SCAN+SOC single point with band energies (10 atoms, 50 k-points, with a search for the band edges over many further k-points): 27 s on 16 vCPUs (AMD EPYC)."]}}